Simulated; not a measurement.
{"formula": "CaMn2O4", "space_group": "Pnma", "property": "electric field gradients and quadrupole couplings", "method": {"name": "r²SCAN+U (U = 1.7 eV on Mn)", "program": "dft", "known_error": "In our tests on 74 crystals, none a known magnet or with a U, 83 quadrupole couplings lay typically 10% from the measured ones, but small ones can be far off, and in four salts with nearly degenerate d orbitals Fe's Mössbauer splittings were mostly 1.6 to 3 times too large."}, "notes": ["The gradients are for atoms at rest. Vzz is the tensor's principal value of largest size. A coupling is the size of eQVzz/h, for the isotope's tabulated quadrupole moment Q (Stone, IAEA, INDC(NDS)-0833, 2021). A site's number counts its element's sites in the structure's order.", "The gradients are those of the magnetic state, whose order, uneven filling of the orbitals or slight distortion can give a site a gradient or an asymmetry that the structure's symmetry forbids. Where it makes a site's atoms differ, the largest is given. An NQR line leaves out the hyperfine field of that order, which would split it.", "The remaining notes are on the crystal's structure and ground state.", "In our tests on oxides, the gap in r²SCAN with a U missed measured ones by 0.5 eV on average, and was about as often too wide as too narrow.", "r²SCAN+U can choose the wrong magnetic order, or give one to a crystal that really has none."], "caution": "Some of these results are doubtful; see the notes after them.", "structure": {"cell": {"a": 9.083, "b": 3.108, "c": 10.573}, "sites": [["Ca", "4c", 0.2431, 0.25, 0.1589], ["Mn", "4c", 0.0639, 0.25, 0.3908], ["Mn", "4c", 0.0784, 0.25, 0.8959], ["O", "4c", 0.0862, 0.25, 0.5692], ["O", "4c", 0.2805, 0.25, 0.838], ["O", "4c", 0.3875, 0.25, 0.5305], ["O", "4c", 0.4843, 0.25, 0.2764]], "relaxed_in": "r²SCAN+U (U = 1.7 eV on Mn)", "starting_structure": "a calculated one from the Materials Project"}, "values": {"sites": {"Ca": {"Vzz_1e21_V_per_m2": -1.2, "asymmetry": 0.19, "isotope": "43Ca", "quadrupole_coupling_size_MHz": 1.19, "highest_NQR_line_MHz": 0.253}, "Mn1": {"Vzz_1e21_V_per_m2": 2.36, "asymmetry": 0.31, "Vzz_axis": "towards a neighbouring O", "isotope": "55Mn", "quadrupole_coupling_size_MHz": 18.8, "highest_NQR_line_MHz": 5.55}, "Mn2": {"Vzz_1e21_V_per_m2": 3.23, "asymmetry": 0.09, "Vzz_axis": "towards a neighbouring O", "isotope": "55Mn", "quadrupole_coupling_size_MHz": 25.7, "highest_NQR_line_MHz": 7.71}, "O1": {"Vzz_1e21_V_per_m2": 2.08, "asymmetry": 0.95, "isotope": "17O", "quadrupole_coupling_size_MHz": 1.29, "highest_NQR_line_MHz": 0.343}, "O2": {"Vzz_1e21_V_per_m2": 4.71, "asymmetry": 0.56, "isotope": "17O", "quadrupole_coupling_size_MHz": 2.92, "highest_NQR_line_MHz": 0.829}, "O3": {"Vzz_1e21_V_per_m2": 2.96, "asymmetry": 0.36, "isotope": "17O", "quadrupole_coupling_size_MHz": 1.83, "highest_NQR_line_MHz": 0.537}, "O4": {"Vzz_1e21_V_per_m2": 6.86, "asymmetry": 0.62, "isotope": "17O", "quadrupole_coupling_size_MHz": 4.25, "highest_NQR_line_MHz": 1.2}}}, "ground_state": {"method": "r²SCAN+U", "program": "dft", "energy_above_hull_meV_per_atom": 52, "magnetic_order": "antiferromagnetic"}, "notes_on_the_results": {"notes": ["By Löwdin's projections, Mn1's d orbitals hold 5.05 electrons, and dxy + dx²−y² − (dxz + dyz)/2 − dz² is +0.33, with z along the axis of Vzz; Mn2's d orbitals hold 5.04 electrons, and dxy + dx²−y² − (dxz + dyz)/2 − dz² is +0.36, with z along the axis of Vzz. These counts move charge from anions to cations, so they compare only between sites with like neighbours, and to about 0.03 electron. A positive imbalance makes Vzz more positive, but uneven p orbitals, which aren't counted, often outweigh it.", "Where the asymmetry is near 1, Vzz's sign and axis say little.", "The remaining notes are on the crystal's structure and ground state.", "The crystal lies 52 meV per atom above another structure of this formula, a measured one (COD 9012372) in space group Pbcm.", "The electrons with a U may settle in several states, and this is the lowest that a search found in this cell."]}, "run_times": {"this_property": ["r²SCAN+U single point with electric field gradients (28 atoms, 120 k-points, spin-polarised): 28 s on 16 vCPUs (AMD EPYC).", "r²SCAN+U single point (28 atoms, 120 k-points, spin-polarised): 2.4 min on 16 vCPUs (Intel Xeon).", "Together these used 46 vCPU-minutes."]}}